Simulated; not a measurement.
{"formula": "Na3Mn(CO3)(PO4)", "space_group": "P2_1/m", "property": "band gap", "method": {"name": "HSE06, without phonons or spin–orbit coupling", "program": "dft", "known_error": "We have no test on such salts of divalent manganese, and in our tests on ten ionic halides without moments, to which it gave 4 to 6 eV, HSE06 was 1.1 to 2.6 eV narrower than the measured band gap."}, "notes": ["Whether the gap is direct is judged in the zone of the magnetic cell, which is twice as large as the crystal's primitive cell and folds its bands.", "Excitations within a partly filled d shell can absorb light far below this gap.", "The remaining notes are on the crystal's structure and ground state.", "r²SCAN+U can choose the wrong magnetic order, or give one to a crystal that really has none."], "structure": {"cell": {"a": 5.116, "b": 6.726, "c": 8.972, "beta": 90.33}, "sites": [["Na", "2e", 0.2394, 0.25, 0.4174], ["Na", "4f", 0.247, 0.5005, 0.7579], ["Mn", "2e", 0.7771, 0.25, 0.8626], ["C", "2e", 0.7371, 0.25, 0.5611], ["P", "2e", 0.3004, 0.25, 0.0897], ["O", "2e", 0.1779, 0.25, 0.9326], ["O", "2e", 0.5301, 0.25, 0.6427], ["O", "2e", 0.6019, 0.25, 0.0728], ["O", "2e", 0.7176, 0.25, 0.4183], ["O", "2e", 0.9639, 0.25, 0.6246], ["O", "4f", 0.2186, 0.0661, 0.1813]], "relaxed_in": "r²SCAN+U (U = 1.7 eV on Mn)", "starting_structure": "a measured one from the Crystallography Open Database"}, "values": {"band_gap_eV": 4.89, "gap_type": "indirect, but nearly direct", "least_direct_gap_eV": 4.92, "sizes_of_the_largest_moments_within_atomic_spheres_μB": {"Mn": 4.21}}, "ground_state": {"method": "r²SCAN+U", "program": "dft", "energy_above_hull_meV_per_atom": 0, "band_gap_eV": 3.86, "magnetic_order": "antiferromagnetic"}, "run_times": {"this_property": ["HSE06 single point with band energies (52 atoms, 12 k-points, bands at 5 k-points, spin-polarised): 85 s on 32 vCPUs (AMD EPYC)."]}}